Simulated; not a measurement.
{"formula": "ZrRuZn4", "space_group": "F-43m", "property": "band gap under pressure", "method": {"name": "r²SCAN, from cells of slightly less and more volume with the shape and atoms relaxed, at 0 K", "program": "dft", "known_error": "In our tests of r²SCAN on nine mostly stiff crystals without moments, the gap's dE/d ln V was on average 1.0 eV from the measured one and its dE/dP 7 meV per GPa, though a soft crystal's error per GPa can be many times that."}, "notes": ["The remaining notes are on the crystal's structure and ground state.", "In an intermetallic compound, boride, carbide or silicide of a transition metal, the gap in r²SCAN can be too wide as well as too narrow."], "caution": "Some of these results are doubtful; see the notes after them.", "values": {"gap_slope_with_pressure_meV_per_GPa": -1.0, "gap_slope_with_log_volume_eV": 0.16, "least_direct_gap_slope_with_log_volume_eV": -0.49, "hydrostatic_bulk_modulus_GPa": 155}, "structure": {"cell": {"a": 7.018}, "sites": [["Zr", "4a", 0, 0, 0], ["Ru", "4c", 0.25, 0.25, 0.25], ["Zn", "16e", 0.6243, 0.6243, 0.6243]], "relaxed_in": "r²SCAN", "starting_structure": "a calculated one from the Alexandria database"}, "ground_state": {"method": "r²SCAN", "program": "dft", "energy_above_hull_meV_per_atom": 0, "band_gap_eV": 0.28, "magnetic_order": "none"}, "notes_on_the_results": {"notes": ["With 1% less and more volume (steps of 0.01 in ln V), and the shape and atoms relaxed, the pressure changes by +1.58 and −1.51 GPa, which is a bulk modulus of 155 GPa.", "The r²SCAN gap changes by −2 meV when squeezed and by +1 meV when stretched, so dE/d ln V is 0.16 eV and dE/dP is −1.0 meV per GPa.", "The least direct gap changes by +5 meV when squeezed and by −5 meV when stretched, so its dE/d ln V is −0.49 eV and its dE/dP is 3.2 meV per GPa.", "A slope of under 1 eV in the volume is within the method's error, so even its sign is unsure."]}, "run_times": {"this_property": ["r²SCAN relaxation in a fixed cell, 3 runs (6 atoms, 432 k-points, 1 step): 6 to 8 s each on 4 vCPUs (AMD EPYC), summing to 21 s.", "r²SCAN single point with band energies, 2 runs (6 atoms, 7×7×7 k-mesh, bands at 69 k-points): 9 s each on 4 vCPUs (AMD EPYC).", "Together these used 2.6 vCPU-minutes."]}}